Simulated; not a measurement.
{"formula": "Bi2TeO6", "space_group": "P2_1/c", "property": "point defect", "of": {"defect": "interstitial H"}, "method": {"name": "r²SCAN supercell at one k-point, searched from several starting structures in PBEsol, corrected for its size, and set against HSE06's band edges", "program": "VASP 6.6.1, with our DFT code for the band edges and the permittivity, and pydefect 0.10.1 for the correction"}, "notes": ["Charges from +1 to −3 were calculated, in a supercell of 72 atoms whose images lie 10.9 Å apart. There, at one mean-value k-point, away from Γ, VASP relaxed 17 defect structures with PBEsol, and then, with r²SCAN, the best at each charge that the defect held. A relaxation stops, often at its first step in the second functional, once it is predicted to gain under 4 meV more in the first or 8 meV in the second, and that gain is counted. One that runs out of steps may have up to 50 meV left. The size correction (after Kumagai and Oba) uses a static permittivity of 11.3 to 17.4 by axis.", "Only its likeliest places were calculated, so a lower one may have been missed. Only the nearest neighbours are listed, so longer bonds may be left out. In such a compound of Bi, HSE06's gap may be too wide as well as too narrow, and the levels' depths err with it. The edges' error also passes into the formation energies of charged states, and of those with a shallow or localised carrier.", "The remaining notes are on the crystal's structure and ground state.", "With spin–orbit coupling a gap in r²SCAN is usually too narrow, so it needn't be nearer the real one than the gap without."], "caution": "Some of these results are doubtful; see the notes after them.", "structure": {"cell": {"a": 5.453, "b": 6.813, "c": 9.426, "beta": 123.48}, "sites": [["Bi", "4e", 0.2901, 0.1055, 0.7693], ["Te", "2a", 0, 0, 0], ["O", "4e", 0.1354, 0.0913, 0.2248], ["O", "4e", 0.2648, 0.7799, 0.0977], ["O", "4e", 0.3117, 0.1455, 0.0067]], "relaxed_in": "r²SCAN", "starting_structure": "a calculated one from the Open Quantum Materials Database"}, "values": {"host_band_gap_eV": 4.92, "stable_charges": [1, -1], "further_charges_may_be_stable": true, "transition_levels": [{"charges": "+1/-1", "above_valence_band_eV": 3.16, "below_conduction_band_eV": 1.75}], "formation_energy_with_fermi_level_at_valence_band_top_eV": {"+1": -1.38, "0": 2.27, "-1": 4.94}, "formation_energy_with_fermi_level_in_mid_gap_eV": 1.08, "growth_for_these_energies": {"chemical_potentials_from_elements_at_0_K_eV": {"H": -1.55}, "in_equilibrium_with": ["solid TeO₃ from the Materials Project", "solid Bi₆Te₂O₁₅", "solid BiTeO₄ from the Materials Project", "solid H₂TeO₄ from the Materials Project"]}, "capture_of_a_carrier": {"charge_before": -1, "captures": "hole", "zero_phonon_line_eV": 2.66, "relaxation_energy_eV": 1.22, "mean_phonon_energy_meV": 59, "huang_rhys_factor": null, "classical_barrier_to_nonradiative_capture_eV": 0.43, "emission_peak_if_radiative_eV": 1.45, "emission_width_at_300_K_eV": 0.7}}, "ground_state": {"method": "r²SCAN", "program": "our DFT code", "energy_above_hull_meV_per_atom": 27, "magnetic_order": "none"}, "notes_on_the_results": {"notes": ["Aligned by the mean electrostatic potential, HSE06's valence-band top lies 0.60 eV below r²SCAN's, and its conduction-band bottom 0.28 eV above r²SCAN's, whose gap is 4.04 eV with the supercell's settings. These values leave out spin–orbit coupling, which narrows the ground state's gap by 0.40 eV. Unless it is said below, a deep level stays put while those edges move, so its depth changes by that edge's shift.", "The level (+1/−1) takes more than one electron at once (negative U), and there the charge 0 lies 0.50 eV higher.", "At a charge of +1, it has 1 O at 0.96 Å. At a charge of −1, it has 1 O at 0.96 Å, and one O atom has moved 1.2 Å towards it. At a charge of −3, it has 2 Bi at 2.02 to 2.10 Å, and one O atom has moved 0.8 Å off its site.", "By these energies the crystal can't form from O₂ at 1000 K and 1 bar (−1.10 eV for O), so, of the growths that its competing phases allow, the one that needs the least of that gas is taken, whether or not it is the best. These energies put the crystal 3 meV per atom above its competing phases of other formulas, which is within the functional's error, so it is taken as level with them, which narrows the chemical potentials' range or fixes them. From H₂ gas at 1000 K and 1 bar, whatever else that would form, H⁺ costs −2.22 eV with the Fermi level at the valence-band top.", "At a charge of −1 the defect can capture a hole from the valence-band top, which frees 2.66 eV. The atoms then move, by 6.8 amu^½ Å in mass-weighted distance, and give 1.22 eV to phonons, so the emission peaks at 1.45 eV. Of that relaxation, 0.25 eV is the correction for the cell's size, mostly for the ions' polarisation beyond it. The motion and its forces are only those within the cell. By the forces that set off that motion, the phonons' mean energy is 59 meV, and so the Huang–Rhys factor is 21. That makes the band 0.63 eV wide at half its height in the cold, and 0.70 eV at 300 K. The two states' parabolas cross 0.43 eV up, which is the classical barrier to capture without light. Any error in HSE06's gap passes into these energies. This capture is at the level (0/−1), 2.66 eV above the valence-band top and 2.25 eV below the conduction-band bottom. That isn't among the levels above, since the state at a charge of 0 misses being stable by 0.50 eV where it comes nearest. In that state, with one unpaired electron and 85% of the atoms' spin on one Te and four O, it has 1 O at 0.98 Å. Stiff modes rule the phonons' mean energy, and far softer ones the atoms' motion, so that Huang–Rhys factor can't be trusted. The hole is taken from its band's edge, though by this method it first traps itself in this crystal, by 0.76 eV, which would lower the zero-phonon line by as much. In our tests in GaN, this method's emission peaks were 0.15 to 0.9 eV too low.", "At a charge of −3 at least one starting structure didn't settle, or rearranged the whole cell, and is left out. In r²SCAN the lowest state at a charge of −1 came from the proton's own structure, and lies 1.21 eV below the best from the other starting structures. From +1 to that state the H stays bonded to O, and one Te–O bond lengthens from 2.09 to 2.92 Å.", "A charge more negative than −1 would be unusual for this defect, and isn't counted. Its last electrons may be trapped on the host's atoms beside it. H is bonded at −1 as it is at +1, so it isn't a hydride there, and the two electrons are on the host. Whether a charge more negative than −1 is stable isn't known, since that turns on an energy that this method can't give.", "These numbers aren't settled, and are only for information. With the Fermi level at the valence-band top, the formation energy came out at 10.68 eV at a charge of −2 and 14.02 eV at −3. Counted from the valence-band top, the runs put the level (−1/−3) at 4.54 eV.", "Steam and hydrogen's other gaseous compounds are counted only as solids at 0 K, so in a crystal that hydrogen reduces easily the true formation energy is higher. With the Fermi level less than 1.38 eV above the valence-band top its energy is below zero, so it would form until it had pushed the Fermi level back.", "The remaining notes are on the crystal's structure and ground state.", "The crystal's relaxation moved far from the starting structure.", "The crystal lies 27 meV per atom above another structure of this formula, one from our own calculations in space group P2_1/c too but with its atoms arranged differently.", "Another structure of this formula, one from the Materials Project in space group Cmce, lies 19 meV per atom below the crystal.", "Without spin–orbit coupling, a wide gap in r²SCAN of an oxide of Bi is typically within about 10% of the measured edge of absorption."], "on_the_method": {"known_error": "This sort of defect wasn't checked systematically, but donors' levels deeper than 0.1 eV were 0.4 eV from measured ones on average, and anion vacancies' 0.6 eV; formation energies were 0.5 eV off for Schottky and Frenkel pairs, nearly all in halides, and a like calculation of neutral oxygen vacancies was 0.8 eV off."}}, "run_times": {"this_property": ["Our DFT code, r²SCAN single point (18 atoms, 36 k-points): 10 s on 4 vCPUs (AMD EPYC).", "Our DFT code, HSE06 single point with band energies (18 atoms, 24 k-points, bands at 3 k-points): 87 s on 16 vCPUs (AMD EPYC).", "Our DFT code, r²SCAN single point with band energies (18 atoms, 72 k-points, bands at 4 k-points): 21 s on 4 vCPUs (AMD EPYC).", "Our DFT code, r²SCAN DFPT Γ-point phonons, permittivity and Born charges with their ground state (18 atoms, 36 k-points, further k-points of its own for the field's response): 46 s on 16 vCPUs (AMD EPYC).", "pydefect, finite-size charge corrections, 21 runs: 2 to 3 s each on 4 vCPUs, summing to 44 s.", "Its runs, timed or not, include those on the perfect crystal, and any on an element, but not those behind its hull of competing phases."]}}